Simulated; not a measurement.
{"formula": "MgZnGa", "space_group": "Amm2", "property": "electric field gradients and quadrupole couplings", "method": {"name": "r²SCAN", "program": "dft", "known_error": "In our tests on 74 crystals, 83 quadrupole couplings of various elements lay typically 10% from the measured ones, and within 25% four times in five, though small ones can be far off."}, "caution": "Some of these results are doubtful; see the notes after them.", "values": {"sites": null}, "structure": {"cell": {"a": 4.09, "b": 11.479, "c": 6.685}, "sites": [["Mg", "2a", 0, 0, 0], ["Mg", "4d", 0, 0.2126, 0.3629], ["Zn", "2b", 0.5, 0, 0.3336], ["Zn", "4e", 0.5, 0.1213, 0.699], ["Ga", "2a", 0, 0, 0.576], ["Ga", "4e", 0.5, 0.1666, 0.0762]], "relaxed_in": "r²SCAN", "starting_structure": "a calculated one from the Alexandria database"}, "ground_state": {"method": "r²SCAN", "program": "dft", "energy_above_hull_meV_per_atom": 45, "magnetic_order": "none"}, "notes_on_the_results": {"notes": ["The gradients are for atoms at rest. Vzz is the tensor's principal value of largest size, in 10²¹ V/m², and η its asymmetry. C_Q is the size of eQVzz/h, for ⁶⁹Ga, which has spin 3/2 and Q = +171 mb (Stone, IAEA, INDC(NDS)-0833, 2021). A site's number counts its element's sites in the structure's order. None is given as a value, since a gradient at Ga didn't settle.", "At Ga1, Vzz = −1.91 along a and η = 0.21, so ⁶⁹Ga has C_Q = 7.91 MHz and its NQR line at 3.98 MHz.", "The gradient at Ga2 didn't settle, since its Vzz of about −0.22 changes by 0.16 on a coarser mesh of k-points.", "By Löwdin's projections, Ga1's p orbital along the axis of Vzz holds 1.23 electrons, and the two across it 1.22 each on average. These counts move charge from anions to cations, so they compare only between sites with like neighbours, and to about 0.03 electron. In our tests an imbalance of under 0.2 electron followed the gradient poorly.", "Vzz at other sites: Mg1 −0.33 (with η = 0.81, so of unsure sign), Mg2 −0.29, Zn1 +0.77, Zn2 +0.81.", "At another element's site that isn't called unsure, a coarser mesh of k-points may change the gradient by up to a quarter, or by 0.04 × 10²¹ V/m² where it is small.", "The remaining notes are on the crystal's structure and ground state.", "The crystal's structure is within 0.1 Å of space group P-62m.", "Another structure of this formula, one from Alexandria in space group C2/m, lies 5 meV per atom below the crystal."]}, "run_times": {"this_property": ["r²SCAN single point with electric field gradients, 2 runs (9 atoms): 18 s (1,152 k-points) and 64 s (2,496 k-points) on 16 vCPUs (Intel Xeon).", "r²SCAN single point (9 atoms, 648 k-points): 73 s on 4 vCPUs (Intel Xeon).", "Together these used 27 vCPU-minutes."]}}